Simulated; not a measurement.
{"property": "core-level binding energies and their shifts (XPS)", "surface": "amorphous Al₂O₃ with 7.2 OH per nm²", "species": "Si(nPr)Cl3 (trichloro(propyl)silane), adsorbed whole. Its Si is bonded to 1 O of the surface. It accepts 1 hydrogen bond. Within the slab 1 O–H bond opened and 1 O–H bond formed.", "structure_from": "r²SCAN+rVV10 in our DFT code relaxed it, after a search with a learned potential. It's the lowest structure found in which the adsorbate stays whole, but the search also met a lower product of a reaction. In that functional it lies at -0.96 eV from the clean slab and the free adsorbate.", "series": ["Core levels after adsorption of Si(nPr)Cl3 on hydroxylated amorphous oxides, changing the oxide"], "slab": "The slab was cut from a glass that the learned potential PET-MAD-S 1.6 quenched from the melt, and that r²SCAN+rVV10 relaxed to zero stress. Its lower part is held, and carries three split water molecules. That potential placed the water, and annealed the slab, and r²SCAN+rVV10 then chose among several forms. Here its cell has 36 Al, 61 O, 21 H, Si, 3 C and 3 Cl in all, on 1.11 nm², which makes 0.90 of the added species per nm². This is one patch of 1.1 nm² of one glass, whose sites differ from each other and from other patches'. The clean face is metastable, as a rearranged form of a slab of 111 atoms lies about 1.0 eV lower in r²SCAN+rVV10.", "definition": "A binding energy is the energy that takes one electron out of that atom's core shell, with the other electrons relaxed and the nuclei held, as in the main line of an X-ray photoelectron spectrum (XPS). It counts from the clean face's vacuum level, with the substrate's own lines held where they are on the clean face, as spectra are aligned in practice. A measured spectrum counts from the sample's Fermi level, and so lies several eV lower, so it's the distances between the lines here, the substrate's included, that compare with one. A shift is this line less the other, so that a positive one is a higher binding energy. Its initial-state part is the change in the depth of the shell's Kohn–Sham level without a hole, and its final-state part is the rest, which is negative where the hole is better screened. Satellites, multiplets and vibrations are left out.", "method": "Plane-wave PAW DFT in VASP 6.6.1, in r²SCAN, HSE06 and PBEsol, all on that one structure, with a cutoff of 450 eV, real-space projectors, Gaussian smearing of 0.05 eV, the Γ point, and the Coulomb kernel cut off across the vacuum. The PAW files are Al_GW, O, H, Si_GW, C and Cl_GW. Each energy is the difference of two self-consistent total energies, with and without the hole (ΔSCF). The hole is spherical and has no spin, and the rest of the core is frozen. The runs have no spin. The electron leaves the slab. Our own classical correction turns the thin slab, with a hole in every cell, into a thick solid with one hole. It treats the hole as a charge in a layered dielectric (after Komsa and Pasquarello, Phys. Rev. Lett. 110, 095505, 2013), whose permittivity is the slab's own answer to a field in r²SCAN. With a hole the bands' fillings are held, with few or no empty bands, so VASP's warnings of too few bands and of their order are expected. The energy is minimised until a step gains under 3 meV, or for at most 16 steps (twice, if those still gain over 30), in PBEsol from the ground state's orbitals, and then in each other functional from the last one's. That aims at the state which grows out of the ground state, though where the hole pulls an empty level down, electrons can drift into it. Charges are Bader's, from critic2, and count the hole's own. They're only a rough guide to a shift, since a hole makes its atom's basin swell, and the border between two atoms of one element moves easily. So a species' gain of Bader electrons overstates what the hole draws from the slab, most of all where its atom is bonded to the surface. A bond here is a distance within about 0.4 Å of the sum of two covalent radii.", "scale": "The calculation gives only differences, so each functional is made to match one measured line of each element, which no shift depends on: Si 2p3/2 at 107.1 eV in SiH4 gas (our estimate from the 107.3 eV that Ozaki et al., 2016 give for Si 2p, which we take for the doublet's centre); Cl 2p3/2 at 207.39 eV in HCl gas (as given by Beach, 1985); C 1s at 290.84 eV in CH4 gas (as given by Wang and Chong, 2025); O 1s at 539.9 eV in H2O gas (as given by Ozaki et al., 2016); Al 2p3/2 at 72.7 eV from the Fermi level in aluminium (as given by Preobrajenski et al., 2021), with HSE06 made to match r²SCAN on AlCl3 gas instead. ", "known_errors": "Our lab check was on OH, water and small molecules on oxides, half of them on TiO₂. r²SCAN missed 14 measured shifts between two lines of one element in one sample by 0.30 eV on average, or 11% of their mean size (HSE06 by 0.31 eV and PBEsol by 0.29 eV), and by 1.1 at most, and had the right sign in 14 of the 14 of 0.2 eV or more. It missed 4 distances between lines of unlike elements by 0.34 eV on average, or 0.16% (HSE06 by 0.26 eV and PBEsol by 0.53 eV), and by 0.5 at most. That met our own marks. It had no case like this one, with such a species on this sort of substrate, so these values' errors may be larger. The scale of Al is set in a metallic crystal, and carries over to other materials less well. On such scales r²SCAN's binding energies of gases were off from measurements by -0.1 to +0.1 eV for Sn, -1.2 to -0.3 eV for Ti, -1.1 to -0.3 eV for Cr, +0.3 to +0.4 eV for Fe and +0.2 to +0.9 eV for Co (at most 0.3%), and no other element was tested. A distance between such a line and another element's has that error too, and shifts between like compounds should be surer. On the molecules by which we chose the PAW files, r²SCAN's shifts differed on average from those of all-electron PySCF, whose whole core relaxes, by 0.18 eV for Si (7%; 6 molecules; 0.11 eV in the final-state part alone), 0.09 eV for Cl (3%; 7 molecules; 0.03 eV in the final-state part alone), 0.05 eV for C (1%; 10 molecules; 0.03 eV in the final-state part alone), 0.03 eV for O (2%; 8 molecules; 0.05 eV in the final-state part alone) and 0.15 eV for Al (6%; 6 molecules; 0.09 eV in the final-state part alone). In tests on a few insulators and semiconductors, a line moved by 0.03 eV on average and 0.16 at most with the holes twice as far apart, at the same coverage (21 holes, in PBEsol); by 0.03 eV on average and 0.10 at most with a thicker slab (9 holes, in PBEsol); by 0.01 eV on average and 0.08 at most with a finer k-mesh (15 holes, in PBEsol); by 0.03 eV on average and 0.13 at most with a cutoff of 600 eV and exact projectors (9 holes, in r²SCAN). Between our thin slabs of one compound, the distance of the substrate's own lines from each other varies by up to about 0.4 eV (0.7 in SrTiO₃). No shift of a surface species from a free molecule was checked against measurements, and such a one also has the error of the face's vacuum level. The lines are for this coverage, and include the field of the species in the other cells. In three PBEsol tests outside metals, a quarter of the coverage moved a line by 0.14 to 0.37 eV, or 14 to 27% of the species' change to the vacuum level. A line also depends on its structure: bonds 0.02 Å shorter moved one molecule's Hf 4f by 0.22 eV.", "substrate": {"about": "Its own lines are of a hole on one atom near the clean slab's middle, which is only 5 Å under its outermost atoms, moved by their initial-state shifts to the mean of that element's atoms there.", "binding_energy_eV": {"Al 2p3/2": {"r²SCAN": 79.2, "HSE06": 79.16, "PBEsol": 78.93}, "O 1s": {"r²SCAN": 536.03, "HSE06": 535.99, "PBEsol": 536.04}}, "standard_deviation_of_those_atoms'_levels_in_r²SCAN_eV": {"Al": 0.38, "O": 0.44}, "electronic_permittivity_in_the_slab's_middle_in_r²SCAN": 2.8, "change_of_the_vacuum_level_from_the_clean_face's_in_r²SCAN_eV": 0.35}, "lines": [{"line": "Si 2p3/2", "atom": "Si1", "which_is": "Si in Si(nPr)Cl3, bonded to C and 3 Cl, and to O of the surface", "atoms_like_it_with_itself": 1, "bond_lengths_ang": {"C": [1.87], "Cl": [2.08, 2.21, 2.37], "surface O": [1.73]}, "height_over_the_clean_face's_outermost_heavy_atom_ang": 1.0, "binding_energy_eV": {"r²SCAN": 107.99, "HSE06": 108.09, "PBEsol": 107.77}, "shifts": [{"from": "free Si(nPr)Cl3's Si bonded to C and 3 Cl", "eV": {"r²SCAN": -0.91, "HSE06": -0.89, "PBEsol": -0.99}, "initial-state_part_in_r²SCAN_eV": -0.05, "final-state_part_in_r²SCAN_eV": -0.86}], "in_r²SCAN": {"bader_charge_without_and_with_the_hole_e": [2.86, 2.13], "species'_gain_of_bader_electrons_with_the_hole": 0.22, "correction_for_the_hole's_images_already_included_eV": 3.16}}, {"line": "Cl 2p3/2", "atom": "Cl2", "which_is": "Cl in Si(nPr)Cl3, bonded to Si", "atoms_like_it_with_itself": 2, "bond_lengths_ang": {"Si": [2.37]}, "hydrogen_bonds": ["accepted from O, 2.21 Å from the H"], "height_over_the_clean_face's_outermost_heavy_atom_ang": -0.9, "binding_energy_eV": {"r²SCAN": 203.54, "HSE06": 203.5, "PBEsol": 203.55}, "shifts": [{"from": "free Si(nPr)Cl3's Cl bonded to Si", "eV": {"r²SCAN": -2.61, "HSE06": -2.64, "PBEsol": -2.58}, "initial-state_part_in_r²SCAN_eV": -1.28, "final-state_part_in_r²SCAN_eV": -1.33}], "in_r²SCAN": {"bader_charge_without_and_with_the_hole_e": [-0.76, -0.02], "species'_gain_of_bader_electrons_with_the_hole": 0.12, "correction_for_the_hole's_images_already_included_eV": 2.99}}, {"line": "Cl 2p3/2", "atom": "Cl3", "which_is": "Cl in Si(nPr)Cl3, bonded to Si", "atoms_like_it_with_itself": 1, "bond_lengths_ang": {"Si": [2.08]}, "height_over_the_clean_face's_outermost_heavy_atom_ang": 0.8, "binding_energy_eV": {"r²SCAN": 204.89, "HSE06": 204.89, "PBEsol": 204.81}, "shifts": [{"from": "free Si(nPr)Cl3's Cl bonded to Si", "eV": {"r²SCAN": -1.26, "HSE06": -1.25, "PBEsol": -1.32}, "initial-state_part_in_r²SCAN_eV": -0.37, "final-state_part_in_r²SCAN_eV": -0.89}], "in_r²SCAN": {"bader_charge_without_and_with_the_hole_e": [-0.75, 0.01], "species'_gain_of_bader_electrons_with_the_hole": 0.09, "correction_for_the_hole's_images_already_included_eV": 3.14}}, {"line": "C 1s", "atom": "C4", "which_is": "C in Si(nPr)Cl3, bonded to 2 H, C and Si", "atoms_like_it_with_itself": 1, "bond_lengths_ang": {"H": [1.09, 1.09], "C": [1.53], "Si": [1.87]}, "height_over_the_clean_face's_outermost_heavy_atom_ang": 2.0, "binding_energy_eV": {"r²SCAN": 289.28, "HSE06": 289.34, "PBEsol": 289.33}, "shifts": [{"from": "free Si(nPr)Cl3's C bonded to 2 H, C and Si", "eV": {"r²SCAN": -1.33, "HSE06": -1.32, "PBEsol": -1.36}, "initial-state_part_in_r²SCAN_eV": -0.51, "final-state_part_in_r²SCAN_eV": -0.82}], "in_r²SCAN": {"bader_charge_without_and_with_the_hole_e": [-0.7, -1.39], "species'_gain_of_bader_electrons_with_the_hole": 0.09, "correction_for_the_hole's_images_already_included_eV": 3.25}}, {"line": "C 1s", "atom": "C5", "which_is": "C in Si(nPr)Cl3, bonded to 2 H and 2 C", "atoms_like_it_with_itself": 1, "bond_lengths_ang": {"H": [1.1, 1.1], "C": [1.52, 1.53]}, "height_over_the_clean_face's_outermost_heavy_atom_ang": 1.7, "binding_energy_eV": {"r²SCAN": 290.0, "HSE06": 290.04, "PBEsol": 290.01}, "shifts": [{"from": "free Si(nPr)Cl3's C bonded to 2 H and 2 C", "eV": {"r²SCAN": -1.01, "HSE06": -1.0, "PBEsol": -1.05}, "initial-state_part_in_r²SCAN_eV": -0.17, "final-state_part_in_r²SCAN_eV": -0.84}], "in_r²SCAN": {"bader_charge_without_and_with_the_hole_e": [0.01, -1.07], "species'_gain_of_bader_electrons_with_the_hole": 0.07, "correction_for_the_hole's_images_already_included_eV": 3.24}}, {"line": "C 1s", "atom": "C6", "which_is": "C in Si(nPr)Cl3, bonded to 3 H and C", "atoms_like_it_with_itself": 1, "bond_lengths_ang": {"H": [1.09, 1.09, 1.09], "C": [1.52]}, "height_over_the_clean_face's_outermost_heavy_atom_ang": 2.4, "binding_energy_eV": {"r²SCAN": 289.77, "HSE06": 289.79, "PBEsol": 289.75}, "shifts": [{"from": "free Si(nPr)Cl3's C bonded to 3 H and C", "eV": {"r²SCAN": -1.01, "HSE06": -1.01, "PBEsol": -1.06}, "initial-state_part_in_r²SCAN_eV": -0.3, "final-state_part_in_r²SCAN_eV": -0.71}], "in_r²SCAN": {"bader_charge_without_and_with_the_hole_e": [-0.01, -1.11], "species'_gain_of_bader_electrons_with_the_hole": 0.06, "correction_for_the_hole's_images_already_included_eV": 3.32}}, {"line": "O 1s", "atom": "O7", "which_is": "surface O bonded to H and Al, and to Si of the species", "atoms_like_it_with_itself": 1, "bond_lengths_ang": {"H": [0.98], "Al": [1.9], "species Si": [1.73]}, "height_over_the_clean_face's_outermost_heavy_atom_ang": 0.0, "binding_energy_eV": {"r²SCAN": 538.83, "HSE06": 538.81, "PBEsol": 538.71}, "shifts": [{"from": "the substrate's own line", "eV": {"r²SCAN": 2.8, "HSE06": 2.82, "PBEsol": 2.66}, "initial-state_part_in_r²SCAN_eV": 2.27, "final-state_part_in_r²SCAN_eV": 0.53}], "in_r²SCAN": {"bader_charge_without_and_with_the_hole_e": [-1.49, -0.99], "correction_for_the_hole's_images_already_included_eV": 3.08}}, {"line": "O 1s", "atom": "O8", "which_is": "surface O bonded to H and 2 Al", "atoms_like_it_with_itself": 1, "bond_lengths_ang": {"H": [0.98], "Al": [1.78, 1.8]}, "hydrogen_bonds": ["donated to Cl, 2.21 Å from the H"], "height_over_the_clean_face's_outermost_heavy_atom_ang": -2.4, "binding_energy_eV": {"r²SCAN": 538.25, "HSE06": 538.22, "PBEsol": 538.11}, "shifts": [{"from": "the substrate's own line", "eV": {"r²SCAN": 2.21, "HSE06": 2.23, "PBEsol": 2.07}, "initial-state_part_in_r²SCAN_eV": 1.64, "final-state_part_in_r²SCAN_eV": 0.57}], "in_r²SCAN": {"bader_charge_without_and_with_the_hole_e": [-1.53, -0.91], "correction_for_the_hole's_images_already_included_eV": 2.82}}, {"line": "O 1s", "atom": "O9", "which_is": "surface O bonded to 3 Al", "atoms_like_it_with_itself": 1, "bond_lengths_ang": {"Al": [1.75, 1.78, 1.85]}, "height_over_the_clean_face's_outermost_heavy_atom_ang": -3.0, "binding_energy_eV": {"r²SCAN": 535.63, "HSE06": 535.59, "PBEsol": 535.67}, "shifts": [{"from": "the substrate's own line", "eV": {"r²SCAN": -0.4, "HSE06": -0.4, "PBEsol": -0.37}, "initial-state_part_in_r²SCAN_eV": -0.56, "final-state_part_in_r²SCAN_eV": 0.16}], "in_r²SCAN": {"bader_charge_without_and_with_the_hole_e": [-1.65, -0.93], "correction_for_the_hole's_images_already_included_eV": 2.78}}], "agreement_of_the_functionals": {"shifts_whose_sign_they_agree_on": 9, "shifts_whose_sign_they_disagree_on": 0, "their_mean_span": "0.08 eV, or 5% of the shifts' mean size"}, "clean_face's_top_atoms'_binding_energies_in_r²SCAN_eV": ["O bonded to H and 2 Al, 1.3 Å deep: 537.32", "O bonded to H and 2 Al, 2.4 Å deep: 537.54", "O bonded to H and Al, 0.0 Å deep: 536.31", "O bonded to H and Al, 0.5 Å deep: 537.19", "O bonded to H and 3 Al, 2.9 Å deep: 537.35", "O bonded to 3 Al, 2.8 Å deep: 535.97", "O bonded to 3 Al, 2.8 Å deep: 536.76", "O bonded to 2 Al, 2.5 Å deep: 535.84"], "structure": {"about": "In Å, with z along the outward normal. The atoms with lines are numbered, and the rest of the species and the slab's nearest atoms follow.", "cell_ang": [[10.363, 0.0, 0.0], [-0.074, 10.699, 0.0], [0.0, 0.0, 25.0]], "atoms": ["Si1 0.00 0.00 0.00", "Cl2 0.98 -1.07 -1.88", "Cl3 1.36 1.56 -0.18", "C4 0.41 -1.53 0.98", "C5 -0.54 -2.69 0.65", "C6 -0.15 -3.98 1.36", "O7 -1.39 0.16 -1.02", "O8 1.86 1.35 -3.44", "O9 -0.87 0.41 -3.98", "H -0.16 -3.85 2.45", "H 0.86 -4.28 1.07", "H -0.83 -4.80 1.12", "H -0.52 -2.86 -0.43", "H -1.56 -2.40 0.93", "H 1.44 -1.83 0.73", "H 0.37 -1.30 2.04", "Cl -1.21 0.97 1.57", "H -2.01 0.67 -0.47", "H 1.36 0.94 -2.71", "Al -1.59 1.92 -4.47", "Al -0.54 -1.23 -4.57", "Al 1.31 2.96 -3.99", "Al 2.55 0.07 -4.51", "Al -2.18 0.02 -2.74", "H -2.42 -3.58 -0.68", "O -1.91 -1.68 -3.35", "O -2.70 1.72 -2.93", "H 2.83 -2.87 -2.51", "O 3.53 1.11 -5.53", "H 0.01 -4.84 -2.18", "O -0.39 3.07 -3.72", "H 2.24 -5.30 -1.04", "O -1.59 -1.18 -6.09", "O -3.73 -0.86 -2.05", "O -2.94 -3.78 -1.46", "O 1.33 -0.98 -5.07", "O 2.54 4.13 -3.42", "O -1.24 2.10 -6.35", "O 1.52 3.18 -5.72", "O 4.11 -0.56 -3.81", "O 2.14 -4.53 -1.61"]}, "run_times": ["the ground state of a slab in VASP, in PBEsol and then r²SCAN and then HSE06, with its answer to a field (125 atoms): 1,024 s on 16 vCPUs (AMD EPYC).", "a core hole of a slab in VASP, in PBEsol and then r²SCAN and then HSE06, 9 runs (125 atoms): 378 to 782 s each on 16 vCPUs (AMD EPYC, Intel Xeon)."]}